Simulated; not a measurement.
{"formula": "Ca2WO5", "space_group": "C2", "property": "band gap", "method": {"name": "HSE06, without phonons or spin–orbit coupling, but for the values that name the coupling", "program": "dft", "known_error": "In our tests on 35 oxides of early transition metals to which it gave over 4 eV, HSE06's gap was always wider than the measured one, mostly an edge of absorption, by 1.0 eV on average."}, "notes": ["The change that spin–orbit coupling makes to the gap is from HSE06 made self-consistent with it.", "Coordinates of k are in the reciprocal axes of the conventional cell."], "caution": "The crystal's structure or ground state is in some doubt; see the notes after the results.", "structure": {"cell": {"a": 10.569, "b": 4.235, "c": 6.499, "beta": 124.26}, "sites": [["Ca", "4c", 0.1921, 0, 0.7394], ["W", "2a", 0, 0.0601, 0], ["O", "2a", 0, 0.4825, 0], ["O", "4c", 0.0452, 0.9807, 0.3191], ["O", "4c", 0.2108, -0.0009, 0.1251]], "relaxed_in": "r²SCAN", "starting_structure": "a calculated one from the Alexandria database"}, "values": {"band_gap_eV": 5.05, "gap_type": "indirect", "valence_top_at": "zone-boundary point k = (1, 0, −0.5)", "conduction_bottom_at": "zone-boundary point k = (0, 0, 0.5)", "least_direct_gap_eV": 5.26, "least_direct_gap_at": "zone-boundary point k = (1, 0, −0.5)", "band_gap_with_spin_orbit_eV": 5.0, "least_direct_gap_with_spin_orbit_eV": 5.16}, "ground_state": {"method": "r²SCAN", "program": "dft", "energy_above_hull_meV_per_atom": 71, "band_gap_eV": 3.94, "band_gap_with_spin_orbit_eV": 3.88, "magnetic_order": "none"}, "notes_on_the_results": {"notes": ["The remaining notes are on the crystal's structure and ground state.", "Another structure of this formula, one from the Materials Project in space group P2_1/c, lies 29 meV per atom below the crystal."]}, "run_times": {"this_property": ["HSE06 single point with band energies, 2 runs (8 atoms): 23 s (36 k-points, bands at 2 k-points) and 58 s (45 k-points, bands at 6 k-points) on 16 vCPUs (AMD EPYC).", "HSE06+SOC single point with band energies (8 atoms, 36 k-points, bands at 2 k-points): 74 s on 16 vCPUs (AMD EPYC).", "Together these used 41 vCPU-minutes."]}}